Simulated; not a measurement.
{"formula": "Ta3Mo3B4", "space_group": "Amm2", "property": "optical response and colour of a metal", "method": {"name": "r²SCAN", "program": "dft", "known_error": "In our tests on 21 metals, its reflectance near 633 nm missed the measured one by 4 percentage points in the median, but by 19 to 28 in copper, TiN and AuAl₂, and in an earlier test by 38 in VN."}, "notes": ["The spectrum is that of independent particles, without local fields or spin–orbit coupling. The free electrons' damping isn't calculated, but taken as 0.1 eV. The transitions between bands are smeared by 0.1 eV, and their lifetimes, which would smooth peaks and dips, are left out.", "A reflectance is a flat surface's at normal incidence, and the colour is that of its mirror reflection in daylight. They and ε are means over polarisations. The film is free-standing and has that mean ε, and the sunlight is AM1.5G. The sphere is far smaller than the wavelength, and a value for a range is a mean over photon energy.", "The lowest plasmon is taken as the first energy at which ε₁ rises through zero with an ε₂ under 2, or under 5 if that zero is sharp."], "structure": {"cell": {"a": 3.247, "b": 8.608, "c": 8.537}, "sites": [["Ta", "2a", 0, 0, 0], ["Ta", "4d", 0, 0.178, 0.3243], ["Mo", "2a", 0, 0, 0.6479], ["Mo", "4e", 0.5, 0.2488, 0.5746], ["B", "2b", 0.5, 0, 0.2132], ["B", "2b", 0.5, 0, 0.4357], ["B", "4e", 0.5, 0.1091, 0.8221]], "relaxed_in": "r²SCAN", "starting_structure": "a calculated one from the Alexandria database"}, "values": {"unscreened_plasma_energy_of_free_electrons_eV": 4.23, "least_unscreened_plasma_energy_over_polarisations_eV": 3.97, "polarisation_of_plasmon_and_onset": "along c", "lowest_plasmon_eV": null, "interband_onset_eV": null, "reflectance_percent": {"450 nm": 54, "550 nm": 51, "633 nm": 53, "650 nm": 54}, "permittivity_at_633_nm": {"ε1": 4.4, "ε2": 23}, "interband_ε2": {"0.5 eV": 61, "0.75 eV": 51, "1 eV": 40, "1.25 eV": 33, "1.5 eV": 28, "2 eV": 22, "3 eV": 20, "5 eV": 14}, "colour_CIELAB": {"L*": 77, "a*": 1, "b*": -2, "C*": 2}, "sunlight_absorbed_by_an_opaque_piece_percent": 42, "daylight_through_a_10_nm_film_percent": 19, "width_of_hyperbolic_range_eV": 0.0, "absorption_of_a_small_sphere_in_water_um2_per_um3": {"400 to 700 nm": 10, "700 to 1350 nm": 4.3}, "mean_interband_ε2_from_800_to_2500_nm": 41}, "ground_state": {"method": "r²SCAN", "program": "dft", "energy_above_hull_meV_per_atom": 14, "magnetic_order": "none"}, "notes_on_the_results": {"notes": ["The free electrons' plasma energy is 4.23 eV (4.0 along a, 4.3 along b and 4.5 along c). The plasmon is given for light polarised along c, where the crystal conducts best. That polarisation's ε₁ first rises through zero at 1.32 eV, but with an ε₂ of 30 that is too damped to count as a plasmon. That polarisation has no plasmon up to 24 eV.", "For light polarised along c, the ε₂ of the transitions between bands is already over 1 at 0.3 eV, the lowest energy that is looked at, so no onset is given.", "At 633 nm, depending on the polarisation, it reflects 54% along a, 51% along b and 55% along c, a contrast of 4 points.", "The absorption of a small sphere of it in water has no strong, clear peak between 0.5 and 5 eV, but rises to 38 μm² per μm³ by 5 eV. The sphere's plasmon needs ε₁ near −3.5 and a small ε₂.", "From 4.16 eV to 4.60 eV, ε₁ is negative for one polarisation and positive for another, and that is the widest of several such stretches. But to count as hyperbolic it has to be larger in size than ε₂ in both, and no such range is 0.05 eV wide. Within that stretch it comes nearest at 4.37 eV, where ε is 1.4 + 17i along a, −1.2 + 16i along b and −0.24 + 16i along c."]}, "run_times": {"this_property": ["r²SCAN single point with independent-particle optics (10 atoms, 450 k-points, 225-point k-mesh for the optics, 119 bands, k·p interpolation between the k-points): 1.7 min on 4 vCPUs (AMD EPYC)."]}}